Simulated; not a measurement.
{"formula": "Rh2Al9", "space_group": "P2_1/c", "property": "vacancy", "of": {"defect": "Al vacancy", "site": ["Al", "2a", 0, 0, 0], "charge": 0}, "method": {"name": "r²SCAN supercell, relaxed in a fixed cell", "program": "dft", "known_error": "In 25 pure metals the vacancy's energy was 0.3 eV from the measured one on average and up to 1.1 eV off; no alloy or metallic compound was checked, and of magnetic compounds only two oxides, whose O vacancies were 0.3 and 0.9 eV too high."}, "notes": ["It is in a supercell of 88 atoms that repeats every 12.1 Å.", "In the compound the chemical potential of Al is at most its element's, and wherever it is lower, the vacancy costs less by as much.", "An element's sites are numbered in the order in which the structure lists them."], "values": {"formation_energy_with_its_atom_put_in_its_element_eV": 1.43, "the_same_with_no_atom_moved_eV": 1.84, "element_as": "fcc Al (space group Fm-3m)", "change_of_net_moment_muB": 0.0}, "structure": {"cell": {"a": 6.322, "b": 6.422, "c": 8.677, "beta": 95.13}, "sites": [["Rh", "4e", 0.2638, 0.1229, 0.8313], ["Al", "2a", 0, 0, 0], ["Al", "4e", 0.0966, 0.7121, 0.2264], ["Al", "4e", 0.2133, 0.1064, 0.5396], ["Al", "4e", 0.3883, 0.6956, 0.4965], ["Al", "4e", 0.4018, 0.0226, 0.2698]], "relaxed_in": "r²SCAN", "starting_structure": "a measured one from the Crystallography Open Database"}, "ground_state": {"method": "r²SCAN", "program": "dft", "energy_above_hull_meV_per_atom": 0, "magnetic_order": "none"}, "notes_on_the_results": {"notes": ["Of the sites that DFT relaxed, the cheapest is Al1.", "Relaxing moves the nearest atoms: 2 Rh by 0.11 Å outwards on average; 8 Al by 0.14 Å inwards on average.", "A learned potential (PET-OMat) gave DFT its first guesses, and found no other low minimum by pushing the atoms around this vacancy. Also relaxed: Al2, 0.34 eV higher (its largest move is Al's 1.03 Å and its tightest new contact is Al–Rh at 2.93 Å); Al4, 0.35 eV higher (its largest move is Al's 0.30 Å and its tightest new contact is Al–Al at 2.89 Å); Al3, 0.36 eV higher (its largest move is Al's 1.12 Å and its tightest new contact is Al–Rh at 2.84 Å); Al5, 0.54 eV higher."]}, "run_times": {"this_property": ["The learned potential PET-OMat, relaxations of a supercell with a vacancy (87 atoms, 5 defect positions): 1.9 min on 16 vCPUs (AMD EPYC).", "r²SCAN relaxation in a fixed cell, 9 runs (16 k-points): from 4.2 min (88 atoms, 4 steps) to 13 min (87 atoms, 7 steps) on 16 vCPUs, summing to 76 min.", "r²SCAN single point, 23 runs: from 24 s (87 atoms, 16 k-points) to 9.8 min (87 atoms, 120 k-points) on 16 vCPUs, summing to 1.8 h.", "r²SCAN single point (22 atoms, 64 k-points): 25 s on 4 vCPUs (AMD EPYC).", "Together these used 49 vCPU-hours.", "Its runs, timed or not, include those on the perfect crystal, but not any shared ones behind its element's energy."]}}